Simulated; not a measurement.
{"formula": "Ni2TiGe", "space_group": "Fm-3m", "property": "vacancy", "of": {"defect": "Ni vacancy", "charge": 0}, "method": {"name": "r²SCAN supercell, relaxed in a fixed cell", "program": "dft", "known_error": "In 25 pure metals the vacancy's energy was 0.3 eV from the measured one on average and up to 1.1 eV off; no alloy or metallic compound was checked, and of magnetic compounds only two oxides, whose O vacancies were 0.3 and 0.9 eV too high."}, "notes": ["It is in a supercell of 64 atoms that repeats every 10.1 Å.", "In the compound the chemical potential of Ni is at most its element's, and wherever it is lower, the vacancy costs less by as much."], "values": {"formation_energy_with_its_atom_put_in_its_element_eV": 0.06, "the_same_with_no_atom_moved_eV": 0.4, "element_as": "ferromagnetic fcc Ni (space group Fm-3m)", "change_of_net_moment_muB": 0.0}, "structure": {"cell": {"a": 5.828}, "sites": [["Ni", "8c", 0.25, 0.25, 0.25], ["Ti", "4a", 0, 0, 0], ["Ge", "4b", 0.5, 0.5, 0.5]], "relaxed_in": "r²SCAN", "starting_structure": "a calculated one from the Alexandria database"}, "ground_state": {"method": "r²SCAN", "program": "dft", "energy_above_hull_meV_per_atom": 91, "magnetic_order": "none"}, "notes_on_the_results": {"notes": ["Relaxing moves the nearest atoms: 4 Ti by 0.17 Å inwards; 4 Ge by 0.06 Å outwards; 6 Ni by 0.01 Å outwards.", "A learned potential (PET-OMat) gave DFT its first guess, and found no other low minimum by pushing the atoms around this vacancy."]}, "run_times": {"this_property": ["The learned potential PET-OMat, relaxations of a supercell with a vacancy (63 atoms, 1 defect position): 28 s on 16 vCPUs (Intel Xeon).", "r²SCAN relaxation in a fixed cell, 2 runs (3×3×3 k-mesh): 33 s (63 atoms, 4 steps) and 41 s (64 atoms, 5 steps) on 16 vCPUs (Intel Xeon).", "r²SCAN single point, 3 runs (63 atoms): from 28 s to 52 s (both of those: 3×3×3 k-mesh, spin-polarised) on 16 vCPUs, summing to 2.1 min.", "r²SCAN single point, 3 runs: from 6 s (4 atoms, 432 k-points) to 73 s (63 atoms, 3×3×3 k-mesh) on 4 vCPUs (Intel Xeon), summing to 88 s.", "Together these used 67 vCPU-minutes.", "Its runs, timed or not, include those on the perfect crystal, but not any shared ones behind its element's energy."]}}